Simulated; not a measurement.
{"formula": "N", "space_group": "Pa-3", "property": "relaxed structure and formation energy", "method": {"name": "r²SCAN+rVV10", "program": "dft", "known_error": "On crystals of molecules or chains in our tests, it missed measured formation enthalpies by 0.07 eV per atom and volumes by 3% on average."}, "notes": ["A learned potential took the relaxation's first steps, and DFT finished it. No distortion of lower symmetry was looked for, except any that an order of spins or orbitals brings, so the crystal may be unstable against one.", "The hull is built from a list of measured and predicted phases of these elements, in the same method. Most of those were relaxed by a learned potential and then loosely by DFT, which in a few left the potential's cell as it was.", "In a crystal of molecules, the gap in r²SCAN+rVV10 was typically 35 to 45% narrower than by G₀W₀ in our tests."], "values": {"formation_energy_eV_per_atom": -0.046, "energy_above_hull_meV_per_atom": 0, "cohesive_energy_eV_per_atom": 4.84, "band_gap_eV": 7.97, "gap_is_direct": false, "least_direct_gap_eV": 8.01, "density_g_per_cm3": 1.13, "volume_Å3_per_atom": 20.53, "magnetic_order": "none", "dimensions_of_bonding": 0, "is_polar": false, "nearest_neighbours_Å": {"N–N": 1.09}, "neighbours": {"N": "1 N at 1.09 Å"}}, "measured": ["Measured: cohesive energy 4.92 eV per atom (cubic).", "Measured: cohesive energy 4.91 eV per atom (solid, atomization enthalpy at 0 K).", "Measured: density 1.03 g/cm³ (cubic, 20 K).", "Measured: density 1.026 g/cm³ (face-centred cubic, single crystal).", "Measured: density 1.02 g/cm³ (α, cubic, X-ray).", "Measured on N2 (Pa-3): optical gap 8.5 eV (film, 6 K, VUV absorption)."], "structure": {"cell": {"a": 5.477}, "sites": [["N", "8c", 0.0576, 0.0576, 0.0576]], "relaxed_in": "r²SCAN+rVV10", "before_relaxation": {"source": "a calculated one from the Materials Project", "space_group": "Pa-3", "cell": {"a": 5.561}, "sites": [["N", "8c", 0.0574, 0.0574, 0.0574]]}}, "notes_on_the_results": {"notes": ["The strongest bonds, judged by their lengths, form separate N₂ groups, and the shortest contact between those is N–N at 3.46 Å.", "The formation energy is relative to N₂ molecules.", "Another structure of this formula, one from the Materials Project in space group P4_2/mnm, is level with the crystal, and its volume is about 2% smaller.", "No moments survive from a start with parallel spins.", "The band gap is indirect, from X to Γ. The least direct gap lies at Γ."]}, "run_times": {"relaxation_and_ground_state": ["r²SCAN+rVV10 single point (8 atoms, 54 k-points, spin-polarised): 19 s on 4 vCPUs (Intel Xeon).", "r²SCAN+rVV10 relaxation, 2 runs (8 atoms): 10 s (250 k-points, 2 steps) and 42 s (54 k-points, 11 steps) on 4 vCPUs.", "r²SCAN+rVV10 single point with band energies, 2 runs (8 atoms, 54 k-points): 5 s (bands at 6 k-points) and 6 s (bands at 36 k-points) on 4 vCPUs.", "Together these used 5.5 vCPU-minutes."]}}